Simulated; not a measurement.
{"formula": "K6Au2HgO", "space_group": "C2/m", "property": "plasma frequency and Fermi velocity", "method": {"name": "r²SCAN", "program": "The DFT code and BoltzTraP2 26.3.1", "known_error": "In our tests on 28 metals, its plasma frequencies missed the measured ones by 13% in the median and were mostly too high, most of all in the magnets Fe and FeSn, at 1.7 and 2.6 times the measured."}, "notes": ["BoltzTraP2 interpolated the bands from 446 irreducible k-points. The sums over the Fermi surface are at 300 K, without spin–orbit coupling. The plasma frequency is Drude's, unscreened. All electrons are taken to have one mean free path λ, which isn't calculated. Correlations that make electrons heavier are left out."], "values": {"plasma_frequency_eV": 1.89, "rms_fermi_velocity_1e5_m_per_s": 3.88, "resistivity_times_mean_free_path_1e-16_ohm_m2": 55.7, "lowest_plasma_frequency_eV": 1.54, "highest_plasma_frequency_eV": 2.08, "resistivity_times_mean_free_path_along_best_axis_1e-16_ohm_m2": 47.3, "resistivity_times_mean_free_path_along_worst_axis_1e-16_ohm_m2": 79.5}, "structure": {"cell": {"a": 9.043, "b": 9.849, "c": 8.36, "beta": 114.13}, "sites": [["K", "4i", 0.2048, 0, 0.4467], ["K", "8j", 0.0623, 0.33, 0.7759], ["Au", "4i", 0.2203, 0, 0.8385], ["Hg", "2a", 0, 0, 0], ["O", "2d", 0, 0.5, 0.5]], "relaxed_in": "r²SCAN", "starting_structure": "a calculated one from the Alexandria database"}, "ground_state": {"method": "r²SCAN", "program": "dft", "energy_above_hull_meV_per_atom": 36, "magnetic_order": "none"}, "notes_on_the_results": {"notes": ["The plasma frequency is 2.08 eV along b, 2.02 at 6° from [10−1] and 1.54 along [101], with a root mean square of 1.89. On their own k-mesh, these sums have 0.31 states per eV and atom at the Fermi level.", "The resistivity times λ is 47.3 × 10⁻¹⁶ Ω m² along b, 49.7 at 2° from [10−1] and 79.5 at 3° from [101], with a harmonic mean of 55.7."]}, "run_times": {"this_property": ["r²SCAN single point with band energies, 5 runs (10 atoms, 144 k-points): from 21 s (bands at 72 k-points) to 52 s (bands at 320 k-points) on 16 vCPUs (Intel Xeon), summing to 3.0 min.", "BoltzTraP2, band interpolation and Boltzmann transport, 3 runs (10 atoms): from 2 s (2 bands, 72 irreducible k-points) to 3 s (3 bands, 446 irreducible k-points) on 4 vCPUs (AMD EPYC), summing to 8 s.", "Together these used 48 vCPU-minutes."]}}